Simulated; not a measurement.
{"formula": "BaAgSeF", "space_group": "P4/nmm", "property": "point defect", "of": {"defect": "Se on F's site"}, "method": {"name": "HSE06 supercell at one k-point, with the atoms held where r²SCAN left them after a search in PBEsol, and corrected for its size", "program": "VASP 6.6.1, with our DFT code for the band gap and the permittivities, and pydefect 0.10.1 for the correction", "known_error": "This sort of defect wasn't checked systematically, but donors' levels deeper than 0.1 eV were 0.3 eV from measured ones on average, and anion vacancies' 0.5 eV; it binds localised holes less deeply than our study in r²SCAN, by up to 2 eV in the widest gaps."}, "notes": ["Charges from +1 to −1 were calculated, in a supercell of 48 atoms whose images lie 9.7 Å apart. There, at one mean-value k-point, away from Γ, VASP relaxed ten defect structures with PBEsol, and then, with r²SCAN, the best at each charge that the defect held. A relaxation stops, often at its first step in the second functional, once it is predicted to gain under 4 meV more in the first or 8 meV in the second, and that gain is counted. One that runs out of steps may have up to 50 meV left. The size correction (after Kumagai and Oba) uses a static permittivity of 12.7 to 14.8 by axis.", "Only the nearest neighbours are listed, so longer bonds may be left out.", "The remaining notes are on the crystal's structure and ground state.", "r²SCAN puts Cu's and Ag's filled d levels too high, so such a compound's gap is typically 0.6 to 1.1 eV too narrow, and can close."], "values": {"host_band_gap_eV": 2.27, "stable_charges": [0, -1], "further_charges_may_be_stable": true, "transition_levels": [{"charges": "0/-1", "above_valence_band_eV": 0.56, "below_conduction_band_eV": 1.7}]}, "structure": {"origin_choice": 2, "cell": {"a": 4.354, "c": 9.489}, "sites": [["Ag", "2a", 0.75, 0.25, 0], ["Ba", "2c", 0.25, 0.25, 0.3411], ["Se", "2c", 0.25, 0.25, 0.8185], ["F", "2b", 0.75, 0.25, 0.5]], "relaxed_in": "r²SCAN", "starting_structure": "a calculated one from the Materials Project"}, "ground_state": {"method": "r²SCAN", "program": "our DFT code", "energy_above_hull_meV_per_atom": 0, "magnetic_order": "none"}, "notes_on_the_results": {"notes": ["VASP then ran HSE06 on three of the defect's structures and on the perfect cell, with the atoms held. Those are the states that were stable in r²SCAN or might become so, and the hybrid hasn't tested any other charge. The valence-band top is the perfect cell's highest level, moved by r²SCAN's step from its k-point to the true top, and the gap of 2.3 eV is HSE06's by our DFT code.", "As the Fermi level rises through the gap, the defect's charge goes from 0 to −1. (0/−1) lies 0.56 eV above the valence-band top and 1.70 eV below the conduction-band bottom. No positive state was found to be stable in the gap (but no starting structure put a second hole into the first one's distortion).", "Counting from the valence-band top, the study from r²SCAN's energies, in the same gap, has (0/−1) at 0.75 eV. That study's energy at a charge of 0 isn't plain r²SCAN's, whose self-interaction tends to spread a carrier. The trapped hole's energy is taken from its orbital, as calculated in the same structure without that carrier.", "At a charge of −1, it has 4 Ba at 2.89 to 2.91 Å and 4 F at 3.21 to 3.29 Å, where F had 4 Ba at 2.65 Å and 4 F at 3.08 Å. At a charge of 0, with one unpaired electron and 45% of the atoms' spin on one Se, it has 4 Ba at 2.93 to 2.98 Å and 4 F at 3.14 to 3.28 Å, where F had 4 Ba at 2.65 Å and 4 F at 3.08 Å.", "With self-interaction taken out, the study in r²SCAN traps a hole 0.75 eV from the valence-band top, at a charge of 0. Methods can differ by half an eV or more on such a carrier, even on one structure."]}, "run_times": {"this_property": ["Our DFT code, r²SCAN single point (8 atoms, 64 k-points): 11 s on 4 vCPUs (AMD EPYC).", "Our DFT code, HSE06 single point (8 atoms, 64 k-points): 13 s on 16 vCPUs (AMD EPYC).", "Our DFT code, r²SCAN single point with band energies (8 atoms, 147 k-points, bands at 4 k-points): 11 s on 4 vCPUs (AMD EPYC).", "Our DFT code, r²SCAN DFPT Γ-point phonons, permittivity and Born charges with their ground state (8 atoms, 72 k-points, further k-points of its own for the field's response): 31 s on 16 vCPUs (AMD EPYC).", "pydefect, finite-size charge corrections, 16 runs: 2 to 4 s each on 4 vCPUs, summing to 48 s.", "Its runs, timed or not, include those on the perfect crystal, and the semilocal search for the defect's structures."]}}